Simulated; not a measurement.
{"formula": "Mg3Rh3Zn", "space_group": "Cmmm", "property": "relaxed structure and formation energy", "method": {"name": "r²SCAN", "program": "dft", "known_error": "On alloys and other crystals with few anions or none in our tests, it missed measured formation enthalpies by 0.05 eV per atom and volumes by 1.5% on average. Its competing phases and elements may have used any of our builds. Put on one zero, their energies agreed within 0.13 meV per atom in nine of ten, but about one magnetic run in fifty ended in another state."}, "notes": ["A learned potential took the relaxation's first steps, and DFT finished it. No distortion of lower symmetry was looked for, except any that an order of spins or orbitals brings, so the crystal may be unstable against one.", "The hull is built from a list of measured and predicted phases of these elements, in the same method. Most of those were relaxed by a learned potential and then loosely by DFT, which in a few left the potential's cell as it was.", "In our tests the cohesive energies of 22 transition metals missed by 0.4 eV per atom on average, and a compound carries its elements' errors in proportion.", "The states at the Fermi level are averaged over about 0.1 eV.", "A label such as Mg1 counts that element's sites, in the structure's order.", "The formation energy is relative to hcp Mg, fcc Rh and hcp Zn.", "Our list of phases has no other structure of this formula, so none was compared."], "structure": {"cell": {"a": 8.479, "b": 8.814, "c": 6.058}, "sites": [["Mg", "4g", 0.2476, 0, 0], ["Mg", "4h", 0.2712, 0, 0.5], ["Mg", "4i", 0, 0.2438, 0], ["Rh", "4k", 0, 0, 0.2627], ["Rh", "8m", 0.25, 0.25, 0.2586], ["Zn", "4j", 0, 0.2405, 0.5]], "relaxed_in": "r²SCAN", "before_relaxation": {"source": "a calculated one from the Alexandria database", "space_group": "Cmmm", "cell": {"a": 8.572, "b": 8.88, "c": 6.12}, "sites": [["Mg", "4g", 0.2485, 0, 0], ["Mg", "4h", 0.2689, 0, 0.5], ["Mg", "4i", 0, 0.2446, 0], ["Rh", "4k", 0, 0, 0.2602], ["Rh", "8m", 0.25, 0.25, 0.257], ["Zn", "4j", 0, 0.241, 0.5]]}}, "values": {"formation_energy_eV_per_atom": -0.428, "energy_above_hull_meV_per_atom": 45, "cohesive_energy_eV_per_atom": 3.7, "band_gap_eV": 0.0, "states_at_fermi_level_per_eV_per_atom": 0.38, "unenhanced_sommerfeld_coefficient_mJ_per_K2_per_mol_of_atoms": 0.9, "density_g_per_cm3": 6.56, "volume_Å3_per_atom": 16.17, "magnetic_order": "none", "dimensions_of_bonding": 3, "is_polar": false, "nearest_neighbours_Å": {"Rh–Zn": 2.56, "Mg–Rh": 2.63}, "neighbours": {"Mg1": "6 Rh (2 at 2.63 and 4 at 2.70 Å) and 6 Mg (2 at 3.00, 2 at 3.04 and 2 at 3.11 Å)", "Mg2": "6 Rh (4 at 2.65 and 2 at 2.71 Å), 2 Zn at 3.00 Å and 2 Mg at 3.04 Å", "Mg3": "6 Rh (4 at 2.64 and 2 at 2.67 Å), 4 Mg (2 at 3.00 and 2 at 3.11 Å) and 2 Zn at 3.03 Å", "Rh1": "2 Zn at 2.56 Å, 6 Mg (2 at 2.63, 2 at 2.67 and 2 at 2.71 Å) and 5 Rh (1 at 2.88 and 4 at 3.06 Å)", "Rh2": "2 Zn at 2.58 Å, 6 Mg (2 at 2.64, 2 at 2.65 and 2 at 2.70 Å) and 4 Rh (1 at 2.93, 2 at 3.06 and 1 at 3.13 Å) [distorted cuboctahedron]", "Zn": "6 Rh (2 at 2.56 and 4 at 2.58 Å) and 4 Mg (2 at 3.00 and 2 at 3.03 Å)"}, "lowest_mixture_of_other_formulas": [{"formula": "Mg6Rh5Zn", "space_group": "Immm", "share_of_atoms": 0.686, "formation_energy_eV_per_atom": -0.474, "structure_is_from": "Alexandria"}, {"formula": "MgRh5Zn6", "space_group": "Immm", "share_of_atoms": 0.171, "formation_energy_eV_per_atom": -0.472, "structure_is_from": "Alexandria"}, {"formula": "MgRh", "space_group": "Pm-3m", "share_of_atoms": 0.143, "formation_energy_eV_per_atom": -0.467, "structure_is_from": "the Materials Project"}], "energy_above_that_mixture_meV_per_atom": 45}, "notes_on_the_results": {"notes": ["No lower state came from starting with parallel spins."]}, "run_times": {"relaxation_and_ground_state": ["The learned potential PET-MAD, first guess at the structure, which DFT may not use (14 atoms): 15 s on 4 vCPUs (Intel Xeon).", "r²SCAN single point, 4 runs (14 atoms): from 17 s (144 k-points, light settings) to 38 s (144 k-points, spin-polarised, light settings) on 4 vCPUs, summing to 99 s.", "r²SCAN single point (14 atoms, 384 k-points): 10 s on 16 vCPUs (Intel Xeon).", "r²SCAN relaxation (14 atoms, 180 k-points, 5 steps): 11 s on 16 vCPUs (AMD EPYC).", "r²SCAN single point with band energies (14 atoms, 200 k-points, bands at 180 k-points): 13 s on 16 vCPUs (AMD EPYC).", "Together these used 17 vCPU-minutes."]}}